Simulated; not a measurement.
{"formula": "Rh7Sn3", "space_group": "C2/m", "property": "Mössbauer parameters", "of": {"nucleus": "119Sn"}, "method": {"name": "r²SCAN", "program": "dft", "known_error": "In our tests its isomer shifts missed 27 measured ones by 0.12 mm/s on average, and its splittings were typically a quarter off, and too large for tin(II)."}, "notes": ["The parameters are for atoms at rest. Velocities are for the γ ray of 23.87 keV. The splitting has the sign of eQVzz, for the excited level's tabulated quadrupole moment Q of −132 mb (Stone, IAEA, INDC(NDS)-0833, 2021). A site's number counts its element's sites in the structure's order.", "The isomer shift is against CaSnO₃ or SnO₂, from the density at the nucleus by a straight line that is fitted to the measured shifts of 27 sites. How well it ranks similar crystals hasn't been tested.", "Spin–orbit coupling is left out, which can move the gradients at and beside Sn. In our tests it moved some heavy elements' by next to nothing, and Bi's in Bi₂Se₃ by over half."], "values": {"sites": {"Sn1": {"isomer_shift_mm_per_s": 1.34, "quadrupole_splitting_mm_per_s": -0.31, "Vzz_1e21_V_per_m2": 3.57, "asymmetry": 0.47, "Vzz_axis": "at 85° to its shortest bond (to Rh)"}, "Sn2": {"isomer_shift_mm_per_s": 1.42, "quadrupole_splitting_mm_per_s": -0.73, "Vzz_1e21_V_per_m2": 8.52, "asymmetry": 0.4, "Vzz_axis": "at 59° to its shortest bond (to Rh)"}}, "mean_isomer_shift_mm_per_s": 1.4}, "structure": {"cell": {"a": 14.252, "b": 4.043, "c": 5.57, "beta": 105.65}, "sites": [["Rh", "2a", 0, 0, 0], ["Rh", "4i", 0.2036, 0, 0.6193], ["Rh", "4i", 0.3939, 0, 0.1813], ["Rh", "4i", 0.4043, 0, 0.6814], ["Sn", "2c", 0, 0, 0.5], ["Sn", "4i", 0.1915, 0, 0.1293]], "relaxed_in": "r²SCAN", "starting_structure": "a calculated one from the Alexandria database"}, "ground_state": {"method": "r²SCAN", "program": "dft", "energy_above_hull_meV_per_atom": 30, "magnetic_order": "none"}, "notes_on_the_results": {"notes": ["By Löwdin's projections, Sn1's valence shell holds 1.32 s and 2.62 p electrons, of which the p orbital along the axis of Vzz holds 0.85 electrons, and the two across it 0.88 each on average; Sn2's valence shell holds 1.30 s and 2.64 p electrons, of which the p orbital along the axis of Vzz holds 0.82 electrons, and the two across it 0.91 each on average. These counts move charge from anions to cations, so they compare only between sites with like neighbours, and to about 0.03 electron. In our tests an imbalance of under 0.2 electron followed the gradient poorly. In a few test crystals an s electron was worth about +3.6 mm/s of shift, and a p electron −0.4."]}, "run_times": {"this_property": ["r²SCAN single point with electric field gradients, 2 runs (10 atoms): 31 s (1,344 k-points) and 49 s (2,646 k-points) on 16 vCPUs (AMD EPYC).", "r²SCAN single point (10 atoms, 576 k-points): 18 s on 16 vCPUs (AMD EPYC).", "Together these used 26 vCPU-minutes."]}}